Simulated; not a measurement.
{"property": "migration barrier of a dopant or an impurity", "host": "CaF2", "host_structure": "fluorite-type", "guest": "S", "defect": "interstitial S", "charge": 2, "unpaired_electrons": 0, "choice_of_charge": "A rough first look in r²SCAN tried the charges +2, 0 and −2. This one was taken as the lowest of those over part of the gap. It needn't be the stable one at a given Fermi level.", "definition": "The highest point of the lowest path that was found on which the guest can travel without end in at least one direction, counted from the defect's lowest form (a form is a relaxed local minimum), at a fixed charge and spin. As for diffusion in equilibrium, the path needn't pass through that form, though a guest that starts there has to get out of it first. The guest may take a host atom's site while that atom stays beside it (within 3.3 Å for the lowest form, unless the path has a lower one, and about 4.7 Å on the way, or 0.3 Å more in the larger cell). It leaves out the energy to form the defect, and any trapping at others.", "method": "Plane-wave PAW DFT in our DFT code, on the host's r²SCAN lattice, with the supercell fixed and all atoms free. Forms were relaxed from many starts and joined by climbing-image elastic bands, in r²SCAN at 420 eV, in 81 sites with one mean-value k-point. The search then went on from its low forms and hops in 324 sites with the Γ point. In all it took 122 relaxations and 121 bands in r²SCAN. r²SCAN's barrier is from single points on the deciding structures, at 520 eV with one mean-value k-point. HSE06's adds to each of those the change from r²SCAN to HSE06 in the 81-site cell, where both relaxed the forms and the bands. HSE06 had no search of its own. The barrier has no spin polarisation. Single points at 420 eV, with the searches' k-points, then tested the lowest form and the highest saddle against r²SCAN's triplet and, if that lay under 2.5 eV above, against a start with opposite spins. Warnings about magnetism can come from those. A charged cell has a uniform background, and no correction, which would nearly cancel in a barrier. There is no zero-point, thermal, spin–orbit or added dispersion term.", "known_errors": "Against measured barriers of interstitials, r²SCAN missed 13 in covalent semiconductors, mostly silicon, by 0.11 eV on average (at worst 0.75 too low); 5 of H, Li and He in TiO₂, SnO₂ and In₂O₃ by 0.42 eV on average (at worst 1.15 too low); and 10 loosely measured ones, most in nitrides, by 0.43 eV on average (at worst 1.15 too low). HSE06 did about as well. None was of a halogen or in HfO₂, ZrO₂ or Al₂O₃, and a measured barrier can include trapping or be along a harder direction. The search can miss a lower form or path. A second one, with other random starts and twice the effort, moved 3 of 97 barriers by over 0.1 eV. VASP, on the same structures, came within 0.02 eV of 18 r²SCAN barriers of closed-shell defects in hosts with a gap, on average, and 0.11 at worst.", "migration_barrier_eV": {"r2SCAN": 1.09, "HSE06": 1.03}, "r2SCAN_barrier_is_for_travel": "in all three dimensions", "directions": {"about": "These are r²SCAN's as relaxed, and those by extent count from form A. Directions and planes are in the conventional cell, and stand for their equivalents, which together may span more dimensions than one path does. All but the lowest had a lighter search, and so are upper bounds.", "r2SCAN_barriers_by_extent_of_travel_eV": {"in all three dimensions": 1.09}}, "path": {"about": "Structures and energies here are r²SCAN's as relaxed, before the final single points, and energies count from form A. A letter stands for all of a form's copies by symmetry, and a hop may be taken either way. Up to five of the lowest forms are listed, with those on the path. Other atoms than those named may lie well off their sites.", "forms": {"A": {"r2SCAN_energy_eV": 0.0, "is": "S between the sites. Nearest to the guest are 4 F at 1.87 to 1.88 Å."}, "B": {"r2SCAN_energy_eV": 0.55, "is": "S between the sites, with a displaced F atom 1.6 Å from it. Nearest to the guest are 3 F at 1.60 to 1.91 Å."}, "C": {"r2SCAN_energy_eV": 0.66, "is": "S between the sites, with a displaced Ca atom 3.1 Å from it. Nearest to the guest are 2 F at 1.64 to 1.75 Å and 1 F at 1.97 Å."}, "D": {"r2SCAN_energy_eV": 0.68, "is": "S between the sites, with a displaced F atom 1.6 Å from it. Nearest to the guest are 3 F at 1.60 to 1.82 Å."}, "E": {"r2SCAN_energy_eV": 0.7, "is": "S between the sites. Nearest to the guest are 2 F at 1.78 to 1.79 Å and 2 F at 2.07 to 2.08 Å."}}, "hops": [{"hop": 1, "between": ["A", "B"], "largest_moves": "F by 2.0 Å, F by 1.9 Å and S by 1.4 Å", "r2SCAN_energies_along_it_eV": [0.0, 0.06, 0.23, 0.64, 0.95, 1.09, 0.77, 0.55], "is_the_highest": true}, {"hop": 2, "between": ["D", "B"], "largest_moves": "F by 3.1 Å, F by 2.0 Å and S by 1.9 Å", "r2SCAN_energies_along_it_eV": [0.68, 0.71, 0.74, 0.82, 0.84, 0.95, 0.89, 0.65, 0.55]}, {"hop": 3, "between": ["D", "D"], "largest_moves": "F by 1.5 Å, F by 1.5 Å and S by 1.0 Å", "r2SCAN_energies_along_it_eV": [0.68, 0.73, 0.79, 0.77, 0.7, 0.68]}], "a_sequence_of_hops_that_repeats": [1, 2, 3, 2, 1], "at_the_highest_saddle": "Nearest to the guest are 2 F at 1.66 Å."}, "r2SCAN_as_relaxed_by_sites_in_the_supercell_eV": {"81": 1.25, "324": 1.09, "81, for the larger cell's form and saddle": 1.25}, "structures": {"about": "The cells are the host's r²SCAN ones. The atoms are those within 4.5 Å of the guest, in Å from it, as r²SCAN relaxed them. The saddle needn't lie beside the lowest form.", "space_group": "Fm-3m (225)", "conventional_cell_ang": [[5.439, 0.0, 0.0], [0.0, 5.439, 0.0], [0.0, 0.0, 5.439]], "supercell_ang": [[0.0, 0.0, 16.316], [16.316, 0.0, 0.0], [0.0, 16.316, 0.0]], "lowest_form": ["S 0.00 0.00 0.00", "F -0.08 1.32 1.32", "F -0.08 1.32 -1.32", "F -0.08 -1.32 1.33", "F -0.08 -1.33 -1.33", "Ca -2.61 0.00 0.00", "Ca 1.38 -2.88 0.00", "Ca 1.38 0.00 -2.88", "Ca 1.39 2.88 0.00", "Ca 1.39 0.00 2.88", "F 2.57 1.38 1.38", "F 2.57 1.38 -1.39", "F 2.57 -1.39 1.38", "F 2.57 -1.39 -1.39", "F -2.95 1.48 1.48", "F -2.95 1.48 -1.48", "F -2.96 -1.49 1.48", "F -2.96 -1.48 -1.48", "Ca 3.95 0.00 0.00", "F -0.11 4.01 1.37", "F -0.11 1.37 4.01", "F -0.11 1.37 -4.01", "F -0.11 -4.01 1.37", "F -0.11 4.02 -1.37", "F -0.11 -1.37 4.02", "F -0.11 -1.37 -4.02", "F -0.11 -4.02 -1.37", "Ca -1.53 2.80 2.81", "Ca -1.53 -2.81 2.80", "Ca -1.53 2.80 -2.81", "Ca -1.53 -2.81 -2.81"], "highest_saddle": ["S 0.00 0.00 0.00", "F 0.02 1.57 0.52", "F 0.59 -0.38 1.51", "F 0.00 1.13 -1.84", "Ca 2.19 -0.22 -1.19", "F 0.24 -1.45 -2.12", "F 0.12 -2.62 0.46", "Ca -1.61 -0.13 2.30", "F -2.61 1.31 0.69", "F 2.75 1.26 0.44", "F -2.64 -1.47 0.67", "F 2.88 -1.51 0.48", "Ca -1.47 2.83 -0.83", "Ca -1.46 -2.85 -0.94", "F -0.06 1.32 3.29", "F -2.65 1.33 -2.10", "F -2.64 -1.39 -2.14", "Ca 1.48 2.75 2.04", "Ca -1.30 -0.10 -3.52", "F -0.06 -1.52 3.46", "Ca 1.54 -2.79 2.08", "F 2.95 1.37 -2.38", "F 0.03 4.04 0.59", "Ca -4.02 -0.06 -0.74", "F 3.09 -1.68 -2.42", "F 2.74 1.30 3.25", "F 0.03 3.92 -2.17"]}, "warnings_in_any_run_including_those_set_aside": {"cutoff_below_recommended": "The cutoff of 420 eV is below the recommended 500 eV.", "neb_end_point": "The last end point is at least 0.413 eV higher than another geometry on the same side of the energy maximum, so the barrier from this end point is underestimated."}, "run_times": ["a first look at one charge, with several r²SCAN relaxations side by side, in our DFT code (82 atoms): 194 s on 16 vCPUs (AMD EPYC).", "a stretch of the search, which is many r²SCAN relaxations and elastic bands, in our DFT code, 5 runs (82 to 325 atoms): 1,875 to 7,535 s each on 16 vCPUs (AMD EPYC).", "r²SCAN single point, in our DFT code, 2 runs (82 atoms): 16 to 26 s each on 16 vCPUs (AMD EPYC).", "r²SCAN single point, at the higher cutoff and on the finer mesh, in our DFT code, 6 runs (325 atoms): 170 to 208 s each on 16 vCPUs (AMD EPYC).", "relaxations in r²SCAN and then in HSE06, in our DFT code (82 atoms): 79 s on 16 vCPUs (AMD EPYC).", "elastic bands in r²SCAN and then in HSE06, with their ends' relaxations, in our DFT code, 5 runs (82 atoms): 376 to 595 s each on 16 vCPUs (AMD EPYC).", "HSE06 single point, in our DFT code (82 atoms): 64 s on 16 vCPUs (AMD EPYC).", "r²SCAN single points that test a closed shell against spin-polarised states, in our DFT code, 3 runs (82 to 325 atoms): 61 to 348 s each on 16 vCPUs (AMD EPYC)."]}